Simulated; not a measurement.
{"material": "P4/mmm NbRu(101) on R-3m SrSn₂As₂(0001)", "family": "joints between two conductors", "design": {"substrate": "SrSn2As2", "film": "NbRu", "fit": 1}, "method": "One abrupt interface between two stoichiometric slabs in vacuum, at 0 K, with the film strained to the substrate. Indices are on the axes of each space group's standard setting. Each crystal was relaxed beforehand in r²SCAN+rVV10 in VASP. The learned potential PET-MAD ranked its faces and endings, and with D3 chose the arrangement, and but for magnetic metals and some other magnets set the film's thinning and inner displacements and each slab's far face, which DFT holds as they are. r²SCAN+rVV10 in our DFT code (PAW, 480 eV, dipole correction) relaxed up to 6 Å on each side of the interface, and the same atoms of each slab alone, for up to three pairs of endings. The values are those of the pair with the highest work of separation less the cost of its two cuts, which is the potential's less what the bare slabs gain in DFT.", "check_against_measurements": {"summary": "The works were compared with published values for 30 pairs. The 6 pairs of solid elements, whose values rest on estimated surface energies, were 0.27 J/m² off (root mean square), but the 24 of a metal on a carbide, nitride or boride, mostly measured as liquid drops and then raised by 28% (the median by which the solid metals' calculated surface energies exceed their liquids' measured surface tensions), were 1.3 J/m² too high on average, and their differences hardly beat predicting none (1.15 against 1.26 J/m²). The work functions of 41 faces, nearly all of elements, were 0.31 eV off, and 0.11 eV too low on average. Works between other compounds, and the distance, are unchecked. About a fifth of the library was added after this comparison: most of its magnets, ordered alloys and semimetals, every crystal of over 24 atoms, and those with Pr, Nd or a noble gas.", "properties": {"work of separation": {"bar": "missed, with an error in a change of 1.18 J/m², against a bar of 0.45 and 1.44 for predicting no change", "least_change_taken_as_resolved": "1.45 J/m²"}, "contact potential": {"bar": "missed, with an error in a change of 0.41 eV, against a bar of 0.30 and 0.82 for predicting no change", "least_change_taken_as_resolved": "0.45 eV"}}}, "warnings": ["Nothing tests how far the two crystals would react in time, or whether this interface could be grown. Other faces, endings or oxygen contents can give very different values."], "caution": "Some of these results are doubtful; see the notes after them.", "substrate": {"formula": "SrSn2As2", "space_group": "R-3m", "lattice_lengths_A": [4.23, 4.23, 26.685], "face": "(0001)", "cells_in_the_ending": 1, "outer_planes_before_relaxing": "Sn, As at 1.4 Å", "on_the_relaxed_bare_face": "each element's outermost atom lies at a depth of 0.0 Å for Sn, 1.4 Å for As and 3.4 Å for Sr", "bare_work_function_eV": 3.76}, "film": {"formula": "NbRu", "space_group": "P4/mmm", "lattice_lengths_A": [3.039, 3.039, 3.399], "face": "(101)", "cells_in_the_ending": 1, "outer_planes_before_relaxing": "NbRu, NbRu at 2.3 Å", "on_the_relaxed_bare_face": "each element's outermost atom lies at a depth of 0.0 Å for Nb and 0.2 Å for Ru", "note": "The lattice lengths are the unstrained crystal's, and the bare levels the strained film's.", "bare_work_function_eV": 4.55}, "fit": "8 cells of NbRu(101) on 7 of SrSn₂As₂(0001), with [12-1] along [10-10], in 108.5 Å² and 166 atoms; the film is strained by +1.9% and −4.0% in the plane and +1.3% along its normal", "values": {"work_of_separation_J_per_m2": 1.8, "shortest_distance_across_A": 2.57, "contact_potential_eV": 0.79}, "standard_errors": {"contact_potential_eV": 0.22}, "definitions": {"work_of_separation_J_per_m2": "The energy to part the interface into two relaxed slabs, with the film still strained.", "shortest_distance_across_A": "The shortest distance between an atom of the substrate and one of the film.", "contact_potential_eV": "The film's work function less the substrate's, on the bare faces that join.", "standard_errors": "Rough allowances for tied endings, a field in a slab, charge in r²SCAN's bands or a semimetal's gap on the k-mesh. They aren't statistical, and leave out the method's own error."}, "search": ["the learned potential PET-MAD, with D3's dispersion, relaxed 32 placings, and has a work of separation of 2.01 J/m² for this one", "SrSn₂As₂ ends, before relaxing and in one cell of its face, in Sn, As at 1.4 Å", "NbRu ends, before relaxing and in one cell of its face, in NbRu, NbRu at 2.3 Å"], "other_endings": [], "bonding": "shortest distance across 2.57 Å (Ru–Sn, the film's atom first); contacts within 1.17 times their covalent radii and 0.7 Å of both atoms' shortest: Ru–Sn 10.1 per nm² at 2.57–3.23 Å, Nb–As 5.5 per nm² at 2.72–3.24 Å, Nb–Sn 12.9 per nm² at 2.83–3.30 Å", "structure": {"cell_A": [[0.0, 7.326, 0.0], [-14.804, -3.663, 0.0], [0.0, 0.0, 43.2]], "symbols": "Sn As Sr As Sn Sn As Sr As Sn Sn As Sr As Sn Sn As Sr As Sn Sn As Sr As Sn Sn As Sr As Sn Sn As Sr As Sn Sn As Sr As Sn Sn As Sr As Sn Sn As Sr As Sn Sn As Sr As Sn Sn As Sr As Sn Sn As Sr As Sn Sn As Sr As Sn Nb Ru Nb Ru Nb Ru Nb Ru Nb Ru Nb Ru Nb Ru Nb Ru Nb Ru Nb Ru Nb Ru Nb Ru Nb Ru Nb Ru Nb Ru Nb Ru Nb Ru Nb Ru Nb Ru Nb Ru Nb Ru Nb Ru Nb Ru Nb Ru Nb Ru Nb Ru Nb Ru Nb Ru Nb Ru Nb Ru Nb Ru Nb Ru Nb Ru Nb Ru Nb Ru Nb Ru Nb Ru Nb Ru Nb Ru Nb Ru Nb Ru Nb Ru Nb Ru Nb Ru Nb Ru Nb Ru Nb Ru Nb Ru", "substrate_atoms": 70, "positions_from_the_learned_potential_A": [[-12.69, 2.44, 7.05], [-12.69, 0.0, 8.44], [-10.58, 1.22, 10.37], [-12.69, 2.44, 12.34], [-10.57, 3.66, 13.7], [-10.57, 1.22, 15.94], [-12.69, 2.44, 17.29], [-12.68, 0.02, 19.27], [-10.34, 1.32, 20.74], [-11.86, 0.63, 22.71], [-8.46, 2.44, 7.05], [-8.46, 0.0, 8.44], [-6.35, 1.22, 10.37], [-8.46, 2.44, 12.34], [-6.34, 3.66, 13.7], [-6.34, 1.22, 15.94], [-8.46, 2.44, 17.29], [-8.47, -0.04, 18.91], [-6.5, 1.22, 20.72], [-8.51, 2.63, 22.13], [-10.58, -1.22, 7.05], [-10.57, 3.67, 8.44], [-8.46, 4.89, 10.37], [-10.57, -1.22, 12.34], [-8.46, -0.0, 13.7], [-8.46, 4.88, 15.94], [-10.57, -1.22, 17.29], [-10.65, 3.74, 19.13], [-8.39, 5.0, 20.89], [-10.52, -2.05, 22.41], [-4.23, 2.44, 7.05], [-4.23, 0.0, 8.44], [-2.12, 1.22, 10.37], [-4.23, 2.44, 12.34], [-2.11, 3.66, 13.7], [-2.11, 1.22, 15.94], [-4.23, 2.44, 17.29], [-4.19, -0.05, 19.23], [-2.4, 1.28, 21.48], [-4.81, 2.19, 22.51], [-6.35, -1.22, 7.05], [-6.34, 3.67, 8.44], [-4.23, 4.89, 10.37], [-6.34, -1.22, 12.34], [-4.23, -0.0, 13.7], [-4.23, 4.88, 15.94], [-6.34, -1.22, 17.29], [-6.31, 3.7, 19.12], [-5.04, 4.89, 22.15], [-7.19, -0.49, 22.6], [-0.0, 2.44, 7.05], [-0.0, 0.0, 8.44], [-12.69, -2.44, 10.37], [-14.8, -1.22, 12.34], [-12.69, -0.0, 13.7], [-12.69, -2.44, 15.94], [-14.8, -1.22, 17.29], [-0.06, 7.23, 19.44], [-12.68, 3.76, 21.8], [-14.64, -1.84, 22.46], [-2.12, 6.11, 7.05], [-2.12, 3.67, 8.44], [-0.0, 4.89, 10.37], [-2.11, 6.11, 12.34], [-0.0, 7.33, 13.7], [-14.8, 1.22, 15.94], [-2.11, 6.11, 17.29], [-2.05, 3.64, 19.4], [-14.56, 0.91, 21.77], [-2.35, 5.87, 22.24], [-3.78, 5.84, 36.15], [-2.87, 3.33, 35.9], [-1.91, 4.47, 33.78], [-4.75, 4.69, 33.98], [-3.42, 5.49, 31.52], [-2.49, 2.97, 31.52], [-1.27, 3.64, 29.31], [-3.92, 3.85, 29.06], [-2.98, 4.91, 26.87], [-2.06, 2.44, 26.87], [-1.0, 3.75, 24.45], [-3.75, 3.71, 24.7], [-1.93, 0.8, 36.15], [-1.02, 5.62, 35.9], [-0.06, 6.76, 33.78], [-2.9, -0.34, 33.98], [-1.57, 0.45, 31.52], [-0.64, 5.26, 31.52], [-14.2, 2.3, 29.33], [-2.07, 6.15, 29.08], [-1.14, -0.06, 26.96], [-0.23, 4.79, 26.87], [-14.02, 2.33, 24.08], [-1.98, 6.1, 24.82], [-5.63, 3.55, 36.15], [-4.72, 1.05, 35.9], [-3.76, 2.18, 33.78], [-6.6, 2.4, 33.98], [-5.27, 3.2, 31.52], [-4.34, 0.68, 31.52], [-3.16, 1.27, 29.29], [-5.93, 1.76, 29.26], [-4.78, 2.51, 26.9], [-3.82, 0.07, 26.79], [-2.75, 1.22, 24.31], [-5.71, 1.37, 24.84], [-7.48, 1.26, 36.15], [-6.57, -1.24, 35.9], [-5.61, -0.11, 33.78], [-8.45, 0.11, 33.98], [-7.12, 0.91, 31.52], [-6.19, 5.72, 31.52], [-4.94, -0.93, 29.26], [-7.94, -0.35, 29.41], [-6.65, 0.19, 27.21], [-5.59, 5.05, 26.69], [-4.76, -1.02, 24.45], [-7.63, -0.87, 25.07], [-11.18, 4.01, 36.15], [-10.27, 1.5, 35.9], [-9.31, 2.64, 33.78], [-12.15, 2.86, 33.98], [-10.82, 3.66, 31.52], [-9.9, 1.14, 31.52], [-8.61, 2.3, 29.15], [-11.34, 2.23, 29.07], [-10.34, 3.44, 26.8], [-9.48, 0.73, 27.06], [-8.47, 1.58, 24.77], [-11.23, 1.93, 24.9], [-9.33, -1.03, 36.15], [-8.42, 3.79, 35.9], [-7.46, 4.93, 33.78], [-10.3, -2.18, 33.98], [-8.97, -1.38, 31.52], [-8.04, 3.43, 31.52], [-6.73, 4.41, 29.19], [-9.76, 4.67, 29.38], [-8.52, -1.98, 27.19], [-7.44, 2.81, 26.79], [-6.58, 4.02, 24.5], [-9.23, 4.08, 24.62], [-13.03, 1.72, 36.15], [-12.12, -0.79, 35.9], [-11.16, 0.35, 33.78], [-14.0, 0.57, 33.98], [-12.67, 1.37, 31.52], [-11.75, -1.15, 31.52], [-10.6, -0.18, 29.31], [-13.25, -0.12, 29.13], [-12.31, 1.06, 26.91], [-11.46, -1.48, 27.16], [-10.39, -0.79, 24.97], [-13.17, -0.3, 24.92], [-0.08, 3.09, 36.15], [-13.97, -3.08, 35.9], [-13.01, -1.94, 33.78], [-1.05, 1.94, 33.98], [-14.52, -0.92, 31.52], [-13.6, 3.89, 31.52], [-12.46, -2.69, 29.33], [-0.3, 1.18, 29.12], [-14.16, -1.34, 26.96], [-13.2, 3.48, 26.93], [-12.31, -2.93, 24.57], [-0.22, 1.1, 24.93]], "relaxed_positions_A": [[-12.69, 2.44, 7.05], [-12.69, 0.0, 8.44], [-10.58, 1.22, 10.37], [-12.69, 2.44, 12.34], [-10.57, 3.66, 13.7], [-10.57, 1.22, 15.94], [-12.69, 2.44, 17.29], [-12.62, 0.0, 19.36], [-10.34, 1.36, 20.85], [-11.8, 0.48, 22.82], [-8.46, 2.44, 7.05], [-8.46, 0.0, 8.44], [-6.35, 1.22, 10.37], [-8.46, 2.44, 12.34], [-6.34, 3.66, 13.7], [-6.34, 1.22, 15.94], [-8.46, 2.44, 17.29], [-8.45, 0.04, 19.01], [-6.34, 1.31, 20.75], [-8.4, 2.68, 22.16], [-10.58, -1.22, 7.05], [-10.57, 3.67, 8.44], [-8.46, 4.89, 10.37], [-10.57, -1.22, 12.34], [-8.46, 0.0, 13.7], [-8.46, 4.88, 15.94], [-10.57, -1.22, 17.29], [-10.63, 3.73, 19.15], [-8.48, 5.08, 20.88], [-10.5, -2.16, 22.52], [-4.23, 2.44, 7.05], [-4.23, 0.0, 8.44], [-2.12, 1.22, 10.37], [-4.23, 2.44, 12.34], [-2.11, 3.66, 13.7], [-2.11, 1.22, 15.94], [-4.23, 2.44, 17.29], [-4.19, -0.12, 19.28], [-2.3, 0.91, 21.52], [-4.6, 2.3, 22.58], [-6.35, -1.22, 7.05], [-6.34, 3.67, 8.44], [-4.23, 4.89, 10.37], [-6.34, -1.22, 12.34], [-4.23, 0.0, 13.7], [-4.23, 4.88, 15.94], [-6.34, -1.22, 17.29], [-6.35, 3.75, 19.17], [-5.27, 4.97, 22.05], [-7.18, -0.29, 22.63], [-0.0, 2.44, 7.05], [-0.0, 0.0, 8.44], [-12.69, -2.44, 10.37], [-14.8, -1.22, 12.34], [-12.69, 0.0, 13.7], [-12.69, -2.44, 15.94], [-14.8, -1.22, 17.29], [-0.06, 7.18, 19.45], [-12.71, 3.79, 21.76], [-14.68, -1.95, 22.58], [-2.12, 6.11, 7.05], [-2.12, 3.67, 8.44], [-0.0, 4.89, 10.37], [-2.11, 6.11, 12.34], [0.0, 7.33, 13.7], [-14.8, 1.22, 15.94], [-2.11, 6.11, 17.29], [-2.06, 3.49, 19.55], [-14.46, 0.76, 21.91], [-2.52, 5.45, 22.39], [-3.68, 5.4, 36.27], [-2.77, 2.9, 36.02], [-1.81, 4.04, 33.9], [-4.65, 4.26, 34.09], [-3.32, 5.05, 31.64], [-2.4, 2.53, 31.64], [-1.25, 3.78, 29.3], [-4.05, 3.73, 29.29], [-3.01, 4.85, 27.08], [-2.15, 2.3, 27.03], [-1.02, 3.57, 24.6], [-3.78, 3.54, 24.92], [-1.83, 0.37, 36.27], [-0.92, 5.19, 36.02], [0.04, 6.33, 33.9], [-2.8, -0.78, 34.09], [-1.47, 0.02, 31.64], [-0.55, 4.82, 31.64], [-14.32, 2.24, 29.28], [-2.43, 6.18, 29.46], [-1.15, -0.32, 27.24], [-0.15, 4.51, 26.83], [-14.09, 2.02, 24.39], [-2.11, 5.95, 24.96], [-5.54, 3.11, 36.27], [-4.62, 0.61, 36.02], [-3.66, 1.75, 33.9], [-6.5, 1.97, 34.09], [-5.17, 2.76, 31.64], [-4.25, 0.24, 31.64], [-3.24, 1.29, 29.35], [-5.91, 1.45, 29.31], [-4.91, 2.44, 26.99], [-3.98, -0.02, 26.99], [-2.89, 1.05, 24.71], [-5.72, 1.26, 24.85], [-7.39, 0.82, 36.27], [-6.47, -1.68, 36.02], [-5.51, -0.54, 33.9], [-8.35, -0.32, 34.09], [-7.02, 0.47, 31.64], [-6.1, 5.28, 31.64], [-5.19, -1.16, 29.33], [-7.96, -0.66, 29.51], [-6.81, 0.0, 27.16], [-5.67, 4.9, 26.79], [-4.88, -1.28, 24.51], [-7.66, -1.04, 25.04], [-11.09, 3.57, 36.27], [-10.17, 1.07, 36.02], [-9.21, 2.2, 33.9], [-12.05, 2.42, 34.09], [-10.73, 3.22, 31.64], [-9.8, 0.7, 31.64], [-8.63, 1.97, 29.28], [-11.44, 1.96, 29.32], [-10.34, 3.21, 26.98], [-9.56, 0.52, 27.17], [-8.53, 1.39, 24.78], [-11.26, 1.69, 25.04], [-9.24, -1.47, 36.27], [-8.32, 3.36, 36.02], [-7.36, 4.49, 33.9], [-10.2, -2.61, 34.09], [-8.87, -1.82, 31.64], [-7.95, 2.99, 31.64], [-6.89, 4.06, 29.25], [-9.83, 4.36, 29.48], [-8.55, -2.18, 27.23], [-7.51, 2.62, 26.82], [-6.59, 3.82, 24.48], [-9.27, 3.88, 24.69], [-12.94, 1.28, 36.27], [-12.02, -1.22, 36.02], [-11.06, -0.08, 33.9], [-13.9, 0.13, 34.09], [-12.58, 0.93, 31.64], [-11.65, -1.59, 31.64], [-10.61, -0.5, 29.42], [-13.35, -0.34, 29.38], [-12.33, 0.76, 27.12], [-11.53, -1.76, 27.28], [-10.44, -1.02, 25.11], [-13.12, -0.59, 25.06], [0.02, 2.65, 36.27], [-13.88, -3.51, 36.02], [-12.91, -2.37, 33.9], [-0.95, 1.51, 34.09], [-14.43, -1.36, 31.64], [-13.5, 3.45, 31.64], [-12.62, -2.97, 29.39], [-0.61, 1.17, 29.48], [-14.25, -1.67, 27.17], [-13.13, 3.14, 26.89], [-12.41, -3.19, 24.63], [-0.3, 0.92, 25.06]], "largest_force_eV_per_A": 0.059}, "notes_on_the_results": {"warnings": ["SrSn₂As₂ has few states at its Fermi level, which its faces, strain or doping can therefore move, and it's calculated without spin–orbit coupling. On this k-mesh its slab shows a gap of 0.43 eV, within which that level is unsure, and the standard errors allow half of it.", "The joined cell has rearranged, moving an atom of Sn in SrSn₂As₂ by 2.2 Å, and another search could end elsewhere."]}, "run_times": ["structure search with the learned potential PET-MAD and D3 (166 atoms): 324 s on 16 vCPUs (AMD EPYC).", "r²SCAN+rVV10 relaxation of a slab in our DFT code, 4 runs (70 to 166 atoms): 91 to 2,170 s each on 16 vCPUs (AMD EPYC, Intel Xeon).", "r²SCAN+rVV10 single point of a slab in our DFT code (166 atoms): 435 s on 60 vCPUs (AMD EPYC).", "r²SCAN+rVV10 single point of a slab in our DFT code, 2 runs (70 to 96 atoms): 149 to 340 s each on 16 vCPUs (AMD EPYC)."]}